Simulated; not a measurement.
{"film": "amorphous In–Ga–Zn oxide (In:Ga:Zn = 3:2:1)", "defect": "one added H", "method": "Plane-wave PAW DFT in VASP 6.6.1, with the potentials In_d, Ga_d_GW, Zn, O and H, at 450 eV, in a periodic amorphous cell of about 72 metal atoms, made self-consistent at the one k-point (¼, ¼, ¼). Each run begins with a rough one in PBEsol, which in a charged cell gives a BRMIX warning, as it starts from neutral atoms. Every run is a single point at a structure that r²SCAN relaxed in our DFT code, in a cell that a learned potential had quenched. A defect's structure is a minimum from a search about one site. It needn't be the lowest there, nor its charge the stable one. The cell has one defect for about 100 O, and a uniform background cancels any charge. Its O are matched to the perfect film's by the least movement, which also names any vacant site, and a distance from the defect is from the nearest of that site and its H. r²SCAN and LAK are meta-GGAs, and HSE06 is a screened hybrid. A quadrupole coupling, as NMR sees it, is C_Q = eQV_zz/h, where V_zz is the largest principal value in size of the electric field gradient at the nucleus, with the atoms at rest and no spin. η is that tensor's asymmetry, from 0 to 1, and near 1 the sign of C_Q means little. Q is 2.85783 for ²H, −25.58 for ¹⁷O, 772 for ¹¹⁵In, 107 for ⁷¹Ga and 122 for ⁶⁷Zn, in mb (Pyykkö, Mol. Phys. 116, 1328, 2018), the last good to 8%. The cores are frozen, so their polarisation is left out. The atoms described are any H, any hydroxyl's O, the nearest metal to any H on metal and, where electrons are trapped, the nearby metal or pair of metals whose spheres gain most s electrons in r²SCAN. Beside an H, those must also match the metals that hold the electrons in our DFT code. If that leaves no O or no metal, the most changed one is added, which is that within 4 Å whose 1s level the defect moves most, up or down. In, Ga and Zn count as bonded to O within 2.65, 2.35 and 2.5 Å, and to H within 2.45, 2.2 and 2.25, and H to O within 1.3.", "film's_making": "The film is modelled by 8 cubic, periodic and stoichiometric cells of 174 atoms, with no surface and no hydrogen of their own. A learned potential cooled each from a melt, at 10 K/ps from 1,900 to 700 K, at no pressure. r²SCAN relaxed the cells to zero pressure, though a cube keeps a shear stress of about 1 GPa, and aged them: it put a vacancy (neutral, and +2) or a proton at each O, or a hydride beside each metal atom, relaxed, undid that and relaxed again, and kept any form that was over 0.04 eV lower with no O–O or metal–metal bond. A wider search can still find lower ones. A sputtered or ALD film isn't made so, and its structure may differ.", "known_errors": "Against PySCF's r²SCAN with all electrons in 11 small molecules, the gradients at In, Ga and Zn were on average 10 to 12% too small with the usual potentials, and 2 to 4% with semicore ones, which free the next s and p shells. With either they were about 4% too small at O, and 3% too large at H. In four cells of amorphous InGaZnO₄, semicore potentials raised In's by 10%, Ga's by 9% and Zn's by 4%. No value here is corrected for that. In five defects' cells with the usual potentials, a cutoff of 600 eV or four k-points moved an element's in r²SCAN by under 1% on average. No larger cell was tried, and no second code has repeated a film.", "lab_check": "Against seven measured couplings of Zn, Ga and O in crystalline oxides and hydroxides, r²SCAN's median miss was 20%, which misses our bar of 15%, LAK's 20% and HSE06's 18%. r²SCAN's were 20 to 26% too small at three Ga, 43% at the one Zn, and up to 17% too large at three O. With semicore potentials, which we tried afterwards, its median miss was 18%. We found none at In or H, or in a film.", "series": "Quadrupole couplings: added H atoms in amorphous In–Ga–Zn oxide (In:Ga:Zn = 3:2:1)", "cell": {"name": "cell 7, site 76", "atoms_with_no_defect": "In36 Ga24 Zn12 O102", "side_Å": 13.07, "film's_density_g/cm³": 6.15}, "charge": "−1", "hydrogen_is": "a hydroxyl", "atoms_within_4_Å_of_the_defect_or_described_below,_by_their_numbers_in_this_cell,_xyz_in_Å": "H 174: 0.00 0.00 0.00; O 76: -0.90 0.29 -0.32; O 82: 1.55 -0.46 0.56; In 31: 1.30 -1.57 -1.43; In 27: -2.04 0.51 1.52; Ga 45: 0.92 -1.09 2.18; In 34: -0.65 2.42 -0.74; O 113: -0.32 0.17 2.67; In 14: -1.16 -0.31 -2.56; O 94: 1.42 2.46 -0.79; In 25: 2.68 1.35 0.41; O 124: -1.26 2.51 1.48; O 133: -1.04 -3.25 -0.62; O 98: -2.93 -1.39 1.41; O 84: -0.56 1.88 -3.00; O 167: 0.56 -2.89 2.04; O 89: -2.64 2.10 -1.29; O 87: 2.02 1.99 2.45; O 148: -2.75 -1.67 -1.96; O 107: 3.61 0.25 -1.15; Ga 37: 0.29 -3.79 0.50; O 132: 1.88 -3.46 -0.55", "about_this_form": ["A wider search in r²SCAN has since found a lower form at this site and charge.", "In r²SCAN this form's highest filled level lies over the conduction edge or within 0.3 eV of it, so in a larger cell the band may take its electrons.", "Its H is bonded as at charge +1, and metals nearby trap the two further electrons. Except in Ga-rich films with no In, such forms nearly always lie over their site's form at +1 in HSE06, even with the Fermi level at the conduction edge."], "nuclei": [{"nucleus": "²H of atom 174", "is": "a hydroxyl's H", "neighbours_(and_how_many_O_each_metal_has)": "nearest O at 0.992 and 1.71 Å; its O has In at 2.17 Å (6 O), In at 2.19 Å (6 O), In at 2.34 Å (5 O)", "C_Q_MHz": {"r²SCAN": 0.207, "LAK": 0.205, "HSE06": 0.208}, "η": {"r²SCAN": 0.05, "LAK": 0.06, "HSE06": 0.05}}, {"nucleus": "¹⁷O of atom 76", "is": "a hydroxyl's O", "neighbours_(and_how_many_O_each_metal_has)": "In at 2.17 Å (6 O), In at 2.19 Å (6 O), In at 2.34 Å (5 O); H at 0.992 Å", "from_the_defect_Å": 0.99, "in_the_perfect_film": "In at 2.08 Å (6 O), In at 2.13 Å (5 O), In at 2.27 Å (6 O)", "moved_from_there_Å": 1.0, "in_the_perfect_film_in_r²SCAN": {"C_Q_MHz": 4.12, "η": 0.52}, "C_Q_MHz": {"r²SCAN": -4.35, "LAK": -4.75, "HSE06": -4.36}, "η": {"r²SCAN": 0.49, "LAK": 0.41, "HSE06": 0.52}}, {"nucleus": "¹¹⁵In of atom 31", "is": "a metal with a share of the trapped electrons", "neighbours": "O at 2.10, 2.16 and 2.29 Å; nearest metal In at 2.99 Å", "from_the_defect_Å": 2.49, "in_the_perfect_film": "O at 2.08, 2.10, 2.13, 2.14 and 2.37 Å; nearest metal Ga at 2.93 Å", "moved_from_there_Å": 0.63, "s_electrons_gained_in_r²SCAN": 0.2, "in_the_perfect_film_in_r²SCAN": {"C_Q_MHz": 275, "η": 0.82}, "C_Q_MHz": {"r²SCAN": 330, "LAK": 330, "HSE06": 346}, "η": {"r²SCAN": 0.44, "LAK": 0.51, "HSE06": 0.5}}], "other_atoms_within_4_Å": {"columns": "the atom (and its neighbours), its distance from the defect in Å, C_Q in MHz in the perfect film in r²SCAN, the same here in r²SCAN, LAK and HSE06, and η here in r²SCAN", "rows": ["O 82 (In2Ga) 1.71 5.06 4.75 4.40 4.97 0.11", "In 27 (6 O, was 5 O) 2.59 454 216 215 222 0.68", "Ga 45 (4 O) 2.61 14.0 17.6 17.7 18.3 0.58", "In 34 (6 O) 2.61 224 290 288 303 0.31", "O 113 (In2Ga) 2.70 3.68 3.41 3.22 3.53 0.79", "In 14 (5 O, was 6 O) 2.83 -232 -120 -127 -130 0.78", "O 94 (In2Zn) 2.95 4.46 3.99 3.60 4.25 0.43", "In 25 (5 O) 3.03 129 -96 -96 -103 0.56", "O 124 (In3Ga) 3.17 -3.01 2.09 1.89 2.27 0.93", "O 133 (In2Ga) 3.47 -4.94 4.75 4.50 5.03 0.95", "O 98 (In3Ga) 3.53 -2.52 1.56 1.41 1.64 0.75", "O 84 (In4) 3.58 -2.95 -2.86 -2.61 -3.11 0.77", "O 167 (Ga2Zn) 3.59 5.47 5.28 5.04 5.38 0.75", "O 89 (In3, was In4) 3.61 -2.82 3.91 3.44 4.23 0.89", "O 87 (In2GaZn) 3.75 -1.97 -2.03 -2.02 2.06 0.93", "O 148 (In4) 3.77 -1.90 1.79 1.59 1.94 0.87", "O 107 (In2Ga, was In3Ga) 3.79 3.70 5.58 5.21 5.82 0.50", "Ga 37 (4 O) 3.83 20.2 22.4 22.7 23.3 0.22", "O 132 (In2Ga2) 3.97 3.42 2.24 2.14 2.35 0.66"]}, "run_times": ["r²SCAN ground state, with core levels and field gradients, in VASP, 2 runs (174 to 175 atoms): 577 to 1,096 s each on 16 vCPUs (AMD EPYC, Intel Xeon).", "LAK ground state, with core levels and field gradients, in VASP (175 atoms): 1,855 s on 16 vCPUs (Intel Xeon).", "HSE06 ground state, with core levels and field gradients, in VASP (175 atoms): 4,117 s on 16 vCPUs (Intel Xeon)."]}